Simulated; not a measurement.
{"formula": "Au2InTe4", "space_group": "I4_1/amd", "property": "Mössbauer parameters", "of": {"nucleus": "197Au"}, "method": {"name": "r²SCAN+rVV10", "program": "dft", "known_error": "Those of linear gold(I) were 11 to 38% too small, and those of square-planar gold(III) up to 1.9 mm/s off, most of all where the measured one is near zero."}, "notes": ["Spin–orbit coupling is left out, which can move the gradients at and beside Au, In and Te. In our tests it moved some heavy elements' by next to nothing, and Bi's in Bi₂Se₃ by over half."], "structure": {"origin_choice": 2, "cell": {"a": 7.673, "c": 14.734}, "sites": [["Au", "8c", 0, 0, 0], ["In", "4b", 0, 0.25, 0.375], ["Te", "16h", 0, 0.0037, 0.7674]], "relaxed_in": "r²SCAN+rVV10", "starting_structure": "a calculated one from the Alexandria database"}, "values": {"sites": {"Au": {"isomer_shift_mm_per_s": null, "quadrupole_splitting_mm_per_s": 2.21, "Vzz_1e21_V_per_m2": 20.8, "asymmetry": 0.12, "Vzz_axis": "at 88° to its shortest bond (to Te)"}}}, "ground_state": {"method": "r²SCAN+rVV10", "program": "dft", "energy_above_hull_meV_per_atom": 99, "magnetic_order": "none"}, "notes_on_the_results": {"notes": ["The parameters are for atoms at rest. Velocities are for the γ ray of 77.3 keV. The splitting has the sign of eQVzz, for the ground level's tabulated quadrupole moment Q of +547 mb (Stone, IAEA, INDC(NDS)-0833, 2021).", "At Au the isomer shift comes out as +1.22 mm/s.", "By Löwdin's projections in the DFT code, Au's d orbitals hold 9.61 electrons, and dxy + dx²−y² − (dxz + dyz)/2 − dz² is −0.24, with z along the axis of Vzz. These counts move charge from anions to cations, so they compare only between sites with like neighbours, and to about 0.03 electron. A positive imbalance makes Vzz more positive, but uneven p orbitals, which aren't counted, often outweigh it.", "The isomer shift is against a source in Pt, from the density at the nucleus by a straight line that is fitted to the measured shifts of 12 sites. It misses those by nearly a fifth of their range, so the shift isn't given as a value."]}, "run_times": {"this_property": ["r²SCAN+rVV10 single point with electric field gradients (14 atoms, 432 k-points): 42 s on 4 vCPUs (Intel Xeon).", "r²SCAN+rVV10 single point with electric field gradients on a coarser k-mesh as a check (14 atoms, 200 k-points): 71 s on 4 vCPUs (Intel Xeon).", "r²SCAN+rVV10 single point (14 atoms, 200 k-points): 13 s on 16 vCPUs (AMD EPYC).", "Together these used 11 vCPU-minutes."]}}